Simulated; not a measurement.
{"formula": "Ge4SeS3", "space_group": "P-1", "property": "point defect", "of": {"defect": "S vacancy", "site": ["S", "2i", 0.2967, 0.8087, 0.8512]}, "method": {"name": "HSE06 supercell at one k-point, with the atoms relaxed from where r²SCAN+rVV10 left them after a search in PBEsol, and corrected for its size, with r²SCAN+rVV10's changes of energy in a larger supercell of 144 atoms", "program": "VASP 6.6.1, with our DFT code for the band gap and the permittivities, and pydefect 0.10.1 for the correction", "known_error": "Seven anion vacancies' levels were 0.5 eV from measured ones on average; those tests had no larger supercell and no relaxation in the hybrid."}, "notes": ["The remaining notes are on the crystal's structure and ground state.", "The gap in r²SCAN+rVV10 is typically 20 to 30% too narrow, by our tests."], "caution": "Some of these results are doubtful; see the notes after them.", "values": {"host_band_gap_eV": 1.64, "stable_charges": [2, 0, -2], "further_charges_may_be_stable": true, "transition_levels": [{"charges": "+2/0", "above_valence_band_eV": 0.55, "below_conduction_band_eV": 1.09}, {"charges": "0/-2", "above_valence_band_eV": 0.88, "below_conduction_band_eV": 0.76}]}, "structure": {"cell": {"a": 5.772, "b": 5.772, "c": 11.264, "alpha": 101.97, "beta": 101.65, "gamma": 101.43}, "sites": [["Ge", "2i", 0.114, 0.2517, 0.117], ["Ge", "2i", 0.2436, 0.624, 0.6295], ["Ge", "2i", 0.2426, 0.8628, 0.3712], ["Ge", "2i", 0.3783, 0.2492, 0.8776], ["Se", "2i", 0.2989, 0.2984, 0.3498], ["S", "2i", 0.194, 0.2135, 0.6569], ["S", "2i", 0.2077, 0.6945, 0.1495], ["S", "2i", 0.2967, 0.8087, 0.8512]], "relaxed_in": "r²SCAN+rVV10", "starting_structure": "an ordered model of a disordered alloy, made by putting other elements into a structure from the Materials Project or the Crystallography Open Database and relaxing it with the learned potential PET-OMat"}, "ground_state": {"method": "r²SCAN+rVV10", "program": "our DFT code", "energy_above_hull_meV_per_atom": 27, "magnetic_order": "none"}, "notes_on_the_results": {"notes": ["Charges from +2 to −2 were calculated, in a supercell of 64 atoms whose images lie 11.5 Å apart. There, at one mean-value k-point, away from Γ, VASP relaxed 35 defect structures with PBEsol, and then, with r²SCAN+rVV10, the best at each charge that the defect held. A relaxation stops, often at its first step in the second functional, once it is predicted to gain under 4 meV more in the first or 8 meV in the second, and that gain is counted. One that runs out of steps may have up to 50 meV left. The size correction (after Kumagai and Oba) uses a static permittivity of 17 to 21 by axis. Each of three sites of S had its own search through the charges. The numbers here are for the site S3, on which the defect costs least in r²SCAN+rVV10, to within 0.1 eV, in mid-gap.", "VASP then relaxed the perfect cell and five of the defect's structures in HSE06, on the same lattice but without dispersion forces. The perfect cell's atoms moved by up to 0.02 Å, which gained 0.02 eV, and the defect's structures were given the same moves beforehand. The valence-band top is the perfect cell's highest level, moved by r²SCAN's step from its k-point to the true top. The gap of 1.64 eV is HSE06's by our DFT code on r²SCAN's structure, plus the 0.01 eV by which relaxing widened it at the cell's k-point.", "With r²SCAN+rVV10, VASP also relaxed the states that are stable or nearly so in a larger supercell, of 144 atoms whose images lie 15.3 Å apart, and corrected them likewise. That changed their energies by +0.06 eV at +2, −0.06 eV at +1, −0.13 eV at 0, −0.16 eV at −1 and −0.42 eV at −2. HSE06 wasn't run in that cell, and its energies at those charges are given the same changes.", "As the Fermi level rises through the gap, the defect's charge goes from +2 to 0, then −2. (+2/0) lies 0.55 eV above the valence-band top and 1.09 eV below the conduction-band bottom. It takes more than one electron at once (negative U), and there the charge +1 lies 0.14 eV higher. (0/−2) lies 0.88 eV above the valence-band top and 0.76 eV below the conduction-band bottom. It takes more than one electron at once, but there the charge −1 lies 0.07 eV higher, so near that a negative U isn't shown.", "Counting from the valence-band top, the study from r²SCAN+rVV10's energies, in HSE06's gap of 1.63 eV on r²SCAN's structure, has (+2/0) at 0.41 eV; (0/−2) at 0.84 eV.", "At a charge of +2, its 3 nearest Ge (at first 2.43 Å away) move about 0.65 Å outwards. At a charge of 0, its 3 nearest Ge (at first 2.43 Å away) move about 0.3 Å inwards. At a charge of −2, one Ge atom nearby moves 1.9 Å, into the empty site, and then has 2 Ge at 2.58 Å and 1 Se at 2.67 Å.", "The defect's own relaxation in HSE06 gained 0.02 eV at +2, 0.02 eV at +1, 0.01 eV at 0, 0.02 eV at −1 and 0.02 eV at −2.", "The following capture's numbers are only for information, and aren't settled, since one of its two states isn't counted as stable. At a charge of −1 the defect can capture an electron from the conduction-band bottom, which frees 0.83 eV. The atoms then move, by 4.6 amu^½ Å in mass-weighted distance, and give 0.30 eV to phonons, so the emission peaks at 0.53 eV. Of that relaxation, 0.07 eV is the correction for the cell's size, mostly for the ions' polarisation beyond it. The motion and its forces are only those within the cell. By the forces that set off that motion, the phonons' mean energy is 19 meV, and so the Huang–Rhys factor is 16. That makes the band 0.18 eV wide at half its height in the cold, and 0.30 eV at 300 K. The two states' parabolas cross 0.23 eV up, which is the classical barrier to capture without light. Any error in HSE06's gap passes into these energies. This capture is at the level (−1/−2), 0.81 eV above the valence-band top and 0.83 eV below the conduction-band bottom. That isn't among the levels above, since the state at a charge of −1 misses being stable by 0.07 eV where it comes nearest. In that state, with one unpaired electron and 44% of the atoms' spin on one Ge, one Ge atom nearby moves 1.9 Å, into the empty site, and then has 2 Ge at 2.55 to 2.63 Å and 1 Se at 2.59 Å.", "The levels on the other sites are only for information, and are from r²SCAN+rVV10's energies in the first supercell, counted from HSE06's valence-band top. On S2 it costs 0.02 eV more in mid-gap, and has (+2/0) at 0.48 eV; (0/−1) at 0.89 eV; (−1/−2) at 1.02 eV. On S1 it costs 0.04 eV less in mid-gap, and has (+2/+1) at 0.33 eV; (+1/0) at 0.44 eV. Another site is within 0.1 eV of the cheapest somewhere in the gap, and its acceptor and deepest levels may differ from the reported site's by over 0.25 eV, so the real crystal may have both sites' levels.", "At a charge of −2 it has in effect become Ge on S's site beside a vacancy of Ge. No barrier to that change was calculated, so a plain vacancy may persist, with other levels. Only the nearest neighbours are listed, so longer bonds may be left out. An element's sites are numbered in the order in which the structure lists them."]}, "run_times": {"this_property": ["Our DFT code, r²SCAN single point, 2 runs (16 atoms): 17 s (32 k-points) and 72 s (120 k-points) on 4 vCPUs (Intel Xeon).", "Our DFT code, r²SCAN single point with band energies (16 atoms, 32 k-points, bands at 139 k-points): 3 s on one H100 GPU.", "Our DFT code, r²SCAN single point with band energies, 3 runs (16 atoms): from 23 s (32 k-points, bands at 15 k-points) to 30 s (64 k-points, bands at 4 k-points) on 4 vCPUs (Intel Xeon), summing to 81 s.", "Our DFT code, HSE06 single point with band energies (16 atoms, 60 k-points, bands at 6 k-points): 4.5 min on 32 vCPUs (AMD EPYC).", "Our DFT code, r²SCAN DFPT Γ-point phonons, permittivity and Born charges with their ground state (16 atoms, 84 k-points, further k-points of its own for the field's response): 2.9 min on 16 vCPUs (AMD EPYC).", "pydefect, finite-size charge corrections, 44 runs: 2 to 4 s each on 4 vCPUs, summing to 99 s.", "Its runs, timed or not, include those on the perfect crystal, and the semilocal search for the defect's structures."]}}